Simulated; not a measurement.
{"formula": "YIrSn", "space_group": "Pnma", "property": "optical response and colour of a metal", "method": {"name": "r²SCAN", "program": "dft", "known_error": "In our tests on 21 metals, its reflectance near 633 nm missed the measured one by 4 percentage points in the median, but by 19 to 28 in copper, TiN and AuAl₂, and in an earlier test by 38 in VN."}, "notes": ["The spectrum is that of independent particles, without local fields or spin–orbit coupling. The free electrons' damping isn't calculated, but taken as 0.1 eV. The transitions between bands are smeared by 0.1 eV, and their lifetimes, which would smooth peaks and dips, are left out.", "A reflectance is a flat surface's at normal incidence, and the colour is that of its mirror reflection in daylight. They and ε are means over polarisations. The film is free-standing and has that mean ε, and the sunlight is AM1.5G. The sphere is far smaller than the wavelength, and a value for a range is a mean over photon energy. The dip is the lowest clear local minimum from 390 to 750 nm, and its place is only rough.", "The lowest plasmon is taken as the first energy at which ε₁ rises through zero with an ε₂ under 2, or under 5 if that zero is sharp. The strongest peak of energy loss can lie far higher. Over 8 eV ε₁ often grazes zero, so the plasmon can be many eV wide, and another zero could have counted. Its energy hasn't been tested against measurement."], "structure": {"cell": {"a": 6.998, "b": 4.549, "c": 7.995}, "sites": [["Y", "4c", 0.0204, 0.25, 0.1888], ["Ir", "4c", 0.2705, 0.25, 0.8973], ["Sn", "4c", 0.1654, 0.25, 0.5739]], "relaxed_in": "r²SCAN", "starting_structure": "a calculated one from the Materials Project"}, "values": {"unscreened_plasma_energy_of_free_electrons_eV": 3.94, "least_unscreened_plasma_energy_over_polarisations_eV": 3.03, "polarisation_of_plasmon_and_onset": "along a", "lowest_plasmon_eV": 15.6, "interband_onset_eV": null, "reflectance_percent": {"450 nm": 46, "550 nm": 43, "633 nm": 42, "650 nm": 43}, "permittivity_at_633_nm": {"ε1": 2.5, "ε2": 11}, "dip_in_reflectance": {"wavelength_nm": 600, "reflectance_percent": 40}, "interband_ε2": {"0.5 eV": 51, "0.75 eV": 47, "1 eV": 33, "1.25 eV": 23, "1.5 eV": 15, "2 eV": 11, "3 eV": 13, "5 eV": 9.3}, "colour_CIELAB": {"L*": 71, "a*": -2, "b*": -3, "C*": 4}, "sunlight_absorbed_by_an_opaque_piece_percent": 45, "daylight_through_a_10_nm_film_percent": 32, "width_of_hyperbolic_range_eV": 0.0, "absorption_of_a_small_sphere_in_water_um2_per_um3": {"400 to 700 nm": 16, "700 to 1350 nm": 7.6}, "mean_interband_ε2_from_800_to_2500_nm": 33}, "ground_state": {"method": "r²SCAN", "program": "dft", "energy_above_hull_meV_per_atom": 0, "magnetic_order": "none"}, "notes_on_the_results": {"notes": ["The free electrons' plasma energy is 3.94 eV (4.5 along a, 4.2 along b and 3.0 along c). The plasmon is given for light polarised along a, where the crystal conducts best. That polarisation's ε₁ first rises through zero at 1.79 eV, but with an ε₂ of 12 that is too damped to count as a plasmon. The lowest zero that is sharp, or has little loss, is the plasmon at 15.60 eV.", "Up to 8 eV, the mean ε₂ of the transitions between bands has a local peak of 15 at 2.5 eV. For light polarised along a, the ε₂ of the transitions between bands is already over 1 at 0.3 eV, the lowest energy that is looked at, so no onset is given. A clear window, in which it stays under 1 just above the plasmon, is looked for only where the plasmon lies under 5 eV.", "At 633 nm, by axis, ε is 2.1 + 12i along a, −0.75 + 8.4i along b and 6.0 + 13i along c.", "Between 0.5 and 5 eV, a small sphere of it in water absorbs with its most prominent peak at 1.94 eV, where its cross-section for each volume is 16 μm² per μm³ and ε is −1.2 + 8.5i for the polarisation that absorbs most. By 5 eV that cross-section has risen further, to 45. The sphere's plasmon needs ε₁ near −3.5 and a small ε₂.", "From 2.79 eV to 3.77 eV, ε₁ is negative for one polarisation and positive for another, and that is the widest of several such stretches. But to count as hyperbolic it has to be larger in size than ε₂ in both, and no such range is 0.05 eV wide. Within that stretch it comes nearest at 3.29 eV, where ε is −0.85 + 10i along a, 2.9 + 11i along b and −3.8 + 14i along c."]}, "run_times": {"this_property": ["r²SCAN single point with independent-particle optics (12 atoms, 224 k-points, 113 empty bands): 38 min on 4 vCPUs (AMD EPYC)."]}}